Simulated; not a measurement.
{"formula": "BaIr2In9", "space_group": "P6/mmm", "property": "phonon-limited electrical resistivity", "method": {"name": "Harmonic phonons and their coupling to the electrons by linear response in PBEsol, with spin–orbit coupling, and then the Boltzmann equation, whose result our own script scales to the converged plasma energy", "program": "dft", "known_error": "In our tests on 16 heavy metals it gave 0.6 to 1.3 times the measured resistivities, and typically 0.85 times."}, "notes": ["The mesh of phonons stands for a supercell 13 Å wide. The electrons' smearing of 0.4 eV, with which the phonons were calculated, can hide a weak charge-density wave. For the sums over the Fermi surface, the phonons and their coupling were interpolated onto a much denser mesh.", "The resistivity that is given without an axis is the inverse of the conductivity's mean over directions, the mean free path is a mean too, and the plasma energy a root mean square.", "In our tests on 19 superconductors, which were without spin–orbit coupling, λ in PBEsol missed the value inferred from experiment by a factor of 1.4 on average.", "It's in PBEsol since we don't run r²SCAN's linear response with spin–orbit coupling."], "caution": "Some of these results are doubtful; see the notes after them.", "structure": {"cell": {"a": 8.92, "c": 4.33}, "sites": [["Ba", "1a", 0, 0, 0], ["Ir", "2c", "1/3", "2/3", 0], ["In", "3f", 0.5, 0, 0], ["In", "6m", 0.2075, 0.415, 0.5]], "relaxed_in": "r²SCAN", "starting_structure": "a measured one from the Crystallography Open Database"}, "values": {"resistivity_300K_microohm_cm": 41, "resistivity_by_axis_300K_microohm_cm": {"a": 53, "c": 28}, "resistivity_rise_300K_percent_per_K": 0.34, "resistivity_77K_microohm_cm": 9.1, "resistivity_of_8nm_wire_along_best_of_three_axes_300K_microohm_cm": 66, "current_weighted_mean_free_path_300K_nm": 12, "drude_lifetime_300K_fs": 19, "electronic_thermal_conductivity_by_wiedemann_franz_300K_W_per_m_K": 18, "plasma_energy_eV": 2.5, "plasma_energy_by_axis_eV": {"a": 2.3, "c": 3.0}, "root_mean_square_fermi_speed_1e6_m_per_s": 0.61, "states_of_both_spins_at_fermi_level_per_eV_per_atom": 0.16, "electron_phonon_coupling_lambda": 0.21, "transport_electron_phonon_coupling": 0.22, "phonon_energy_below_which_half_of_the_transport_coupling_lies_meV": 7.7, "phonon_energy_below_which_half_of_the_resistivity_at_77K_lies_meV": 6.9}, "ground_state": {"method": "r²SCAN", "program": "dft", "energy_above_hull_meV_per_atom": 0, "magnetic_order": "none"}, "notes_on_the_results": {"notes": ["The values aren't for the structure given, but for the one to which it relaxes again in PBEsol without spin–orbit coupling, where its volume is 2.3% smaller.", "In μΩ cm, the resistivity is 1207 times the transport coupling, λ_tr, over the square of the plasma energy in eV, times 0.99 for how fully 300 K excites the phonons, and times 1.00 for the rest: the current favours the states that scatter least, and the bands change within kT of the Fermi level. The rise with temperature and the value at 77 K are by Ziman's formula, which at 77 K lay 10 to 80% above the full Boltzmann equation in our tests.", "The wire is a square one along c, the best of three directions at right angles, whose walls scatter every electron diffusely. Wires in other directions may differ: in our two tests on cubic metals, they gave up to 7% more in NiAl, and about twice as much in ReO₃.", "The mean free path isn't scaled to the converged plasma energy, and its convergence with the mesh for the Fermi surface wasn't checked. With an eighth of the points on the mesh for the Fermi surface, the resistivity comes out 1% lower, and the wire's differs by 1%. The full mesh's density of states is within 3% of the converged one. The phonons' own mesh wasn't refined. At q = (0, 0, 0.5) and q = (0.5, 0, 0.5) in the reciprocal axes of the cell that is given, where a distortion would double the primitive cell, the phonons are merely interpolated, so an instability there could be missed."]}, "run_times": {"this_property": ["PBEsol single point, 2 runs (12 atoms): 13 s (54 k-points) and 27 s (432 k-points) on 4 vCPUs (Intel Xeon).", "PBEsol relaxation (12 atoms, 225 k-points, 5 steps): 40 s on 4 vCPUs (Intel Xeon).", "PBEsol+SOC DFPT electron–phonon coupling with its ground state, Boltzmann resistivity and Eliashberg equations (12 atoms, 324 k-points, 12-point q-mesh, 6,144-point fine k- and q-mesh): 67 min on 60 vCPUs (Intel Xeon).", "Together these used 67 vCPU-hours."]}}